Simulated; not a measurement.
{"formula": "MgNb3O8", "space_group": "Cm", "property": "surface energy and band edges", "of": {"face": "(0 1 0)", "termination": "half a plane of MgNb3O8, with MgNb3O8 at 1.96 Å beneath it as cut"}, "method": {"name": "r²SCAN on a slab, with HSE06 for the band edges that are marked so", "program": "dft", "known_error": "Magnets with a gap are untested, and on ten faces of other crystals ionisation energies were on average 0.8 eV too low in r²SCAN and 0.4 eV off in HSE06, and up to 1.7 and 1.1 too low."}, "notes": ["The slab was started in the crystal's magnetic order, and no other was tried at the face.", "The band edges given are the crystal's own.", "The surface stress is rough: in our test on one face of a metal, it went from 0.8 to 1.9 N/m with the mesh and the thickness.", "The cut leaves half of one plane on each side, and a face that ends in a whole plane can have very different values.", "The cut breaks 7.4 Nb–O (1.99 to 2.02 Å) and 2.5 Mg–O (2.08 Å) bonds per nm², for the two new faces together.", "The slab's atoms weren't shaken in DFT, so any distortion that orders the orbitals at the face may have been missed. In our tests with a U on six faces whose ions have a choice of orbitals, shaking lowered two surface energies, by 12 and 23%.", "The slab is bare and stoichiometric. A learned potential (PET-OMat) chose its cut and starting positions, from which r²SCAN relaxed it, with its middle held. A reconstruction may have been missed.", "The remaining notes are on the crystal's structure and ground state.", "r²SCAN can choose the wrong magnetic order, or give one to a crystal that really has none."], "caution": "Some of these results are doubtful; see the notes after them.", "values": {"surface_energy_J_per_m2": 0.88, "ionisation_energy_eV": 3.8, "electron_affinity_eV": 3.65, "ionisation_energy_hse06_eV": 4.13, "electron_affinity_hse06_eV": 3.42, "work_function_eV": 3.77, "gap_at_face_eV": 0.0, "tensile_surface_stress_averaged_over_directions_N_per_m": 1.5, "outer_atoms_move_out_from_slab_middle_A": {"O": {"least": -0.16, "greatest": 0.37}, "Nb": {"least": -0.14, "greatest": 0.0}, "Mg": -0.1}}, "structure": {"cell": {"a": 12.598, "b": 3.922, "c": 6.759, "beta": 106.79}, "sites": [["Mg", "2a", 0, 0, 0], ["Nb", "2a", 0.0941, 0, 0.5756], ["Nb", "2a", 0.301, 0, 0.0161], ["Nb", "2a", 0.3999, 0, 0.6035], ["O", "2a", 0.061, 0, 0.3036], ["O", "2a", 0.1474, 0, 0.9294], ["O", "2a", 0.2541, 0, 0.6559], ["O", "2a", 0.3394, 0, 0.3124], ["O", "2a", 0.4478, 0, 0.9309], ["O", "2a", 0.5684, 0, 0.6151], ["O", "2a", 0.8271, 0, 0.0106], ["O", "2a", 0.9385, 0, 0.6456]], "relaxed_in": "r²SCAN", "starting_structure": "a calculated one from the Alexandria database", "slab": {"atoms": 216, "thickness_A": 17.6, "surface_cell": {"a": 6.76, "b": 24.13, "gamma": 91.2}}}, "ground_state": {"method": "r²SCAN", "program": "dft", "energy_above_hull_meV_per_atom": 56, "magnetic_order": "antiferromagnetic"}, "notes_on_the_results": {"notes": ["The surface energy isn't converged with thickness, or else the two slabs' spins or orbitals are in different states: a thinner slab gives 0.96 J/m².", "The slab has next to no gap. That may be because its faces have states of their own, but also because its d or f electrons have filled other orbitals than in the crystal, so all its values are doubtful.", "HSE06 was run on a mesh that is coarse for a slab with no gap, so its band edges are less sure.", "The surface stress isn't converged with thickness: a thinner slab gives 1.1 N/m.", "Another cut of this face gives 0.83 J/m².", "The remaining notes are on the crystal's structure and ground state.", "In r²SCAN, a gap as narrow as this crystal's is often half the real one, or less."]}, "run_times": {"this_property": ["The learned potential PET-OMat, first guess at the structure, which DFT may not use (24 atoms): 12 s on 4 vCPUs (AMD EPYC).", "The learned potential PET-OMat, screening and relaxations of candidate slabs, 5 runs: from 8 s (at most 96 atoms) to 11 min (at most 96 atoms, 12 faces) on 16 vCPUs (AMD EPYC), summing to 22 min.", "r²SCAN single point, 20 runs (spin-polarised): from 24 s (24 atoms, 120 k-points) to 17 min (96 atoms, 35 k-points, cell with vacuum) on 16 vCPUs (AMD EPYC), summing to 1.7 h.", "r²SCAN single point, 4 runs (spin-polarised, cell with vacuum): from 7.3 min (144 atoms, 35 k-points) to 35 min (216 atoms, 24 k-points) on 32 vCPUs, summing to 78 min.", "r²SCAN relaxation in a fixed cell, with its SCF unconverged (96 atoms, 6 k-points, spin-polarised, cell with vacuum, 4 steps): 77 min on 16 vCPUs (AMD EPYC).", "r²SCAN relaxation in a fixed cell, unfinished (96 atoms, 6 k-points, spin-polarised, cell with vacuum): 5.0 h on 32 vCPUs (AMD EPYC).", "r²SCAN relaxation in a fixed cell, 10 runs (spin-polarised, cell with vacuum): from 4.5 min (48 atoms, 30 k-points, 5 steps) to 40 min (216 atoms, 4 k-points, 12 steps) on 16 vCPUs (AMD EPYC), summing to 2.1 h.", "r²SCAN relaxation in a fixed cell, 2 runs (spin-polarised, cell with vacuum): 17 min (144 atoms, 15 k-points, 11 steps) and 42 min (216 atoms, 12 k-points, 7 steps) on 32 vCPUs.", "HSE06 single point with band energies, 5 runs (24 atoms, 24 k-points, spin-polarised): from 84 s (bands at 11 k-points) to 2.5 min (bands at 15 k-points) on 16 vCPUs (AMD EPYC), summing to 9.0 min.", "PBEsol+U single point, 2 runs (24 atoms, 12 k-points, spin-polarised): 10 to 14 s each on 4 vCPUs (AMD EPYC).", "PBEsol+U search for the lowest filling of the orbitals (24 atoms, 12 k-points, spin-polarised, light settings): 77 s on 4 vCPUs (AMD EPYC).", "r²SCAN single point with band energies, 3 runs (spin-polarised): from 10 s (24 atoms, 24 k-points, bands at 1 k-point) to 24 min (216 atoms, 10 k-points, bands at 11 k-points, cell with vacuum) on 16 vCPUs (AMD EPYC), summing to 24 min.", "r²SCAN single point with band energies (216 atoms, 24 k-points, bands at 11 k-points, spin-polarised, cell with vacuum): 46 min on 32 vCPUs (Intel Xeon).", "HSE06 single point, 2 runs (spin-polarised, cell with vacuum): 9.4 min (96 atoms, 6 k-points) and 16 min (144 atoms, 3 k-points) on 32 vCPUs.", "HSE06 single point, 2 runs (spin-polarised, cell with vacuum): 9.7 min (48 atoms, 12 k-points) and 21 min (144 atoms, 3 k-points) on 16 vCPUs (AMD EPYC).", "Together these used 376 vCPU-hours.", "These runs were for 5 cuts of its faces together."]}}